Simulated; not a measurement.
{"formula": "Gd2AlGe2", "space_group": "C2/c", "property": "Bader charges", "method": {"name": "r²SCAN, with Bader's analysis of the density", "program": "our DFT code", "known_error": "In our tests on over 100 crystals, our DFT code's and VASP's mean charges of an element differed by 0.01 e in the median, and by about 0.3 e at most, in perchlorates, where our DFT code's match a calculation with all the electrons."}, "notes": ["A Bader charge is not an oxidation state: in a salt it's usually smaller, and in an alloy it also counts how the atoms share the space.", "Our own script averages the atoms' charges, and gives any maximum of the density on a bond between two like atoms of a non-metal or metalloid to those atoms.", "Electrons between the atoms, as in an electride, count as an atom's unless the density has a maximum there.", "The remaining notes are on the crystal's structure and ground state.", "r²SCAN can choose the wrong magnetic order in a metal."], "values": {"mean_charges_e": {"Gd": 1.36, "Al": 0.62, "Ge": -1.68}, "mean_basin_volumes_Å3": {"Gd": 19.1, "Al": 16.3, "Ge": 26.9}}, "structure": {"cell": {"a": 10.205, "b": 5.667, "c": 7.755, "beta": 104.97}, "sites": [["Gd", "8f", 0.1456, 0.1289, 0.1476], ["Al", "4e", 0, 0.659, 0.25], ["Ge", "8f", 0.1366, 0.3716, 0.4981]], "relaxed_in": "r²SCAN", "starting_structure": "a measured one from the Crystallography Open Database"}, "ground_state": {"method": "r²SCAN", "program": "our DFT code", "energy_above_hull_meV_per_atom": 0, "magnetic_order": "ferromagnetic"}, "run_times": {"this_property": ["Our DFT code, r²SCAN single point with Bader charges (10 atoms, 480 k-points, spin-polarised): 62 s on 16 vCPUs (AMD EPYC)."]}}